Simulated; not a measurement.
{"formula": "LiCa2C3H", "space_group": "P4/mbm", "property": "Seebeck coefficient against doping and temperature", "of": {"carriers": "holes"}, "method": {"name": "Boltzmann equation at a constant relaxation time, on r²SCAN's bands with spin–orbit coupling", "program": "The DFT code and BoltzTraP2 26.3.1", "known_error": "In our only tests with gaps over 1 eV in r²SCAN, on three oxides and TiCoSb, whose gaps reach 2.2 eV, it fell short of all 14 measured coefficients, typically by a third."}, "notes": ["BoltzTraP2 interpolated the bands from 149 k-points that symmetry leaves distinct, and misses further points near the edges by about 1 meV.", "Each mass is that of one parabolic band with as many holes and the same conductivity or Seebeck coefficient.", "The values without an axis are for grains of all orientations side by side.", "While one sign of carrier conducts, the coefficient depends on how the relaxation time changes with energy, and not on its length. The second set of values has scattering in proportion to the density of states, which in doped crystals missed measurements by more, nearly always falling short, and sometimes had the wrong sign.", "Doping only moves the Fermi level in the static crystal's bands, which is crude at 10²¹ per cm³. Phonon drag and polarons are left out, and whether the crystal can be so doped or so heated isn't calculated.", "The remaining notes are on the crystal's structure and ground state.", "The gap in r²SCAN is typically 20 to 30% too narrow, by our tests."], "caution": "Some of these results are doubtful; see the notes after them.", "structure": {"cell": {"a": 6.792, "c": 3.75}, "sites": [["Li", "2a", 0, 0, 0], ["Ca", "4h", 0.1815, 0.6815, 0.5], ["C", "2d", 0, 0.5, 0], ["C", "4g", 0.3624, 0.8624, 0], ["H", "2b", 0, 0, 0.5]], "relaxed_in": "r²SCAN", "starting_structure": "a measured one from the Crystallography Open Database"}, "values": {"net_doping_per_cm3": [1e+18, 1e+19, 1e+20, 1e+21], "seebeck_coefficient_microvolt_per_K": {"300 K": [394, 205, 67, 32], "600 K": [490, 295, 127, 70], "900 K": [558, 362, 186, 105]}, "seebeck_coefficient_with_scattering_by_density_of_states_microvolt_per_K": {"300 K": [341, 158, 35, -34], "600 K": [431, 237, 73, -31], "900 K": [485, 289, 110, -16]}, "seebeck_coefficient_by_axis_microvolt_per_K": {"a": {"300 K": [395, 205, 67, 23], "600 K": [490, 295, 127, 52], "900 K": [554, 358, 180, 82]}, "c": {"300 K": [392, 202, 63, 97], "600 K": [487, 293, 131, 173], "900 K": [590, 396, 240, 213]}}, "conductivity_over_relaxation_time_1e18_per_ohm_m_s": {"300 K": [0.073, 0.72, 6.5, 40], "600 K": [0.068, 0.67, 6.1, 36], "900 K": [0.06, 0.6, 5.5, 32]}, "conductivity_over_relaxation_time_by_axis_1e18_per_ohm_m_s": {"a": {"300 K": [0.1, 0.99, 8.9, 53], "600 K": [0.093, 0.92, 8.5, 46], "900 K": [0.082, 0.81, 7.4, 40]}, "c": {"300 K": [0.019, 0.19, 1.6, 14], "600 K": [0.017, 0.17, 1.5, 16], "900 K": [0.016, 0.16, 1.5, 17]}}, "undoped_seebeck_coefficient_microvolt_per_K": {"900 K": 316}, "undoped_seebeck_coefficient_with_scattering_by_density_of_states_microvolt_per_K": {"900 K": 785}, "undoped_seebeck_coefficient_by_axis_microvolt_per_K": {"a": {"900 K": 452}, "c": {"900 K": -362}}, "undoped_conductivity_over_relaxation_time_1e18_per_ohm_m_s": {"900 K": 0.00048}, "undoped_conductivity_over_relaxation_time_by_axis_1e18_per_ohm_m_s": {"a": {"900 K": 0.0006}, "c": {"900 K": 0.00024}}, "undoped_carriers_of_each_sign_per_cm3": {"900 K": 5400000000000000.0}, "fermi_level_below_the_valence_band_top_eV": {"300 K": [-0.05, 0.02, 0.15, 0.49], "600 K": [-0.16, -0.04, 0.13, 0.45], "900 K": [-0.3, -0.12, 0.09, 0.4]}, "conductivity_mass_in_electron_masses": {"300 K": [0.38, 0.39, 0.44, 0.71], "600 K": [0.42, 0.42, 0.46, 0.78], "900 K": [0.47, 0.47, 0.52, 0.87]}, "seebeck_mass_in_electron_masses": {"300 K": [0.46, 0.47, 0.49, 1.1], "600 K": [0.49, 0.49, 0.52, 1.2], "900 K": [0.55, 0.55, 0.61, 1.3]}, "highest_power_factor_over_relaxation_time_1e10_W_per_m_K2_s": {"300 K": 4.0, "600 K": 18, "900 K": 36}, "doping_at_that_power_factor_per_cm3": {"300 K": 1e+21, "600 K": 1e+21, "900 K": 1e+21}, "seebeck_coefficient_at_that_power_factor_microvolt_per_K": {"300 K": 32, "600 K": 70, "900 K": 105}, "with_a_coefficient_of_at_least_100_microvolt_per_K": {"highest_power_factor_over_relaxation_time_1e10_W_per_m_K2_s": {"300 K": 3.5, "600 K": 9.9}, "doping_at_that_power_factor_per_cm3": {"300 K": 3e+19, "600 K": 1e+20}, "seebeck_coefficient_at_that_power_factor_microvolt_per_K": {"300 K": 129, "600 K": 116}}, "gap_of_these_bands_eV": 1.56}, "ground_state": {"method": "r²SCAN", "program": "dft", "energy_above_hull_meV_per_atom": 0, "magnetic_order": "none"}, "notes_on_the_results": {"notes": ["The bands have a gap of 1.56 eV, against a gap of 1.56 eV without spin–orbit coupling.", "Within 0.3 eV of their top, the valence bands have maxima at Z (one valley). Valleys with a barrier of under 15 meV between them count as one.", "The undoped values hang on the gap, and the coefficient above all on the assumption that electrons and holes have the same relaxation time. At 900 K they hold only for a perfect crystal, since a real one's defects can outnumber so few carriers. At 900 K the coefficient can be tens of μV/K off, since the sums count no state over 18 kT from the Fermi level. At 300 and 600 K the gap is too wide for the sums to give them.", "The highest power factor is sought among the dopings of 10¹⁷ to 10²¹ per cm³ that give the coefficient the carriers' own sign, and leave the Fermi level within 0.5 eV of the gap. At 300, 600 and 900 K it is still rising at one of those limits. At 300 and 600 K its coefficient is under 100 μV/K in size, so the carriers' own conduction of heat would leave a poor thermoelectric."]}, "run_times": {"this_property": ["r²SCAN+SOC single point with band energies, 3 runs (14 atoms, 48 k-points): from 11 s (bands at 36 k-points) to 17 s (bands at 84 k-points) on 16 vCPUs (AMD EPYC), summing to 44 s.", "BoltzTraP2, band interpolation and Boltzmann transport (14 atoms, 8 bands, 149 irreducible k-points): 3 s on 4 vCPUs (Intel Xeon).", "BoltzTraP2, band interpolation and search for valleys (14 atoms, 8 bands, 149 irreducible k-points): 2 s on 4 vCPUs (Intel Xeon).", "Together these used 12 vCPU-minutes."]}}